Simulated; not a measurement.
{"formula": "Ba3P2O2S6", "space_group": "P-3m1", "property": "band gap under pressure", "method": {"name": "r²SCAN+rVV10, from cells of slightly less and more volume with the shape and atoms relaxed, at 0 K", "program": "dft", "known_error": "In our tests of r²SCAN on nine mostly stiff crystals without moments, the gap's dE/d ln V was on average 1.0 eV from the measured one and its dE/dP 7 meV per GPa, though a soft crystal's error per GPa can be many times that."}, "notes": ["The remaining notes are on the crystal's structure and ground state.", "The gap in r²SCAN+rVV10 is typically 20 to 30% too narrow, by our tests."], "values": {"gap_slope_with_pressure_meV_per_GPa": -47.4, "gap_slope_with_log_volume_eV": 1.72, "least_direct_gap_slope_with_log_volume_eV": 1.72, "hydrostatic_bulk_modulus_GPa": 36.4}, "structure": {"cell": {"a": 6.813, "c": 7.811}, "sites": [["Ba", "1a", 0, 0, 0], ["Ba", "2d", "1/3", "2/3", 0.3386], ["P", "2d", "1/3", "2/3", 0.8087], ["O", "2d", "1/3", "2/3", 0.003], ["S", "6i", 0.1748, 0.8252, 0.7011]], "relaxed_in": "r²SCAN+rVV10", "starting_structure": "a calculated one, made by putting other elements into a structure from the Materials Project or the Crystallography Open Database and relaxing it with the learned potential PET-OMat"}, "ground_state": {"method": "r²SCAN+rVV10", "program": "dft", "energy_above_hull_meV_per_atom": 42, "band_gap_eV": 2.36, "magnetic_order": "none"}, "notes_on_the_results": {"notes": ["With 2% less and more volume (steps of 0.02 in ln V), and the shape and atoms relaxed, the pressure changes by +0.76 and −0.69 GPa, which is a bulk modulus of 36.4 GPa. Each 1% of volume changes a by 0.42% and c by 0.15%.", "The r²SCAN+rVV10 gap changes by −35 meV when squeezed and by +34 meV when stretched, so dE/d ln V is 1.72 eV and dE/dP is −47.4 meV per GPa.", "The gap stays direct, so the least direct gap has nearly the same slope."]}, "run_times": {"this_property": ["r²SCAN+rVV10 relaxation in a fixed cell, 5 runs (13 atoms, 144 k-points): from 6 s (1 step) to 21 s (7 steps) on 16 vCPUs (AMD EPYC), summing to 61 s.", "r²SCAN+rVV10 single point with band energies, 3 runs (13 atoms, 36 k-points, bands at 14 k-points): 9 to 11 s each on 4 vCPUs (AMD EPYC), summing to 30 s.", "Together these used 18 vCPU-minutes."]}}